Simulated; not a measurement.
{"formula": "OsS2", "space_group": "Pa-3", "property": "Seebeck coefficient against doping and temperature", "of": {"carriers": "electrons"}, "method": {"name": "Boltzmann equation at a constant relaxation time, on HSE06's bands with spin–orbit coupling, as our own script fitted them to its levels and r²SCAN's", "program": "The DFT code and BoltzTraP2 26.3.1", "known_error": "In our tests on five undoped semimetals at 300 K, it had the wrong sign in two, and missed the measured coefficients by 8 to 79 μV/K, while it gave another, Fe₂VAl, a false gap of about 1 eV. In later tests with the DFT code on ScAs and WSi₂, whose bands overlap by over 1 eV, it had the right signs, and missed their small coefficients by up to 7 μV/K. In our tests on 16 doped crystals with gaps under 1 eV in r²SCAN, it missed 66 measured coefficients by 20 μV/K in the median, and nine in ten by under 70."}, "notes": ["BoltzTraP2 interpolated the bands from 76 k-points that symmetry leaves distinct, and misses further points near the edges by about 3 meV.", "Each mass is that of one parabolic band with as many electrons and the same conductivity or Seebeck coefficient. Those are of the electrons alone, and count the undoped crystal's own among them.", "While one sign of carrier conducts, the coefficient depends on how the relaxation time changes with energy, and not on its length. The second set of values has scattering in proportion to the density of states, which in doped crystals missed measurements by more, nearly always falling short, and sometimes had the wrong sign.", "The highest power factor is sought among the dopings of 10¹⁷ to 10²¹ per cm³ that give the coefficient the carriers' own sign, and leave the Fermi level within 0.5 eV of the gap.", "Doping only moves the Fermi level in the static crystal's bands, which is crude at 10²¹ per cm³. Phonon drag and polarons are left out, and whether the crystal can be so doped or so heated isn't calculated.", "The remaining notes are on the crystal's structure and ground state.", "The ground state's two gaps alone don't show whether spin–orbit coupling has inverted the bands."], "caution": "Some of these results are doubtful; see the notes after them.", "structure": {"cell": {"a": 5.639}, "sites": [["Os", "4a", 0, 0, 0], ["S", "8c", 0.385, 0.385, 0.385]], "relaxed_in": "r²SCAN", "starting_structure": "a measured one from the Crystallography Open Database"}, "values": {"net_doping_per_cm3": [1e+18, 1e+19, 1e+20, 1e+21], "seebeck_coefficient_microvolt_per_K": {"300 K": [-322, -142, -39, null], "600 K": [-407, -222, -76, null], "900 K": [-310, -263, -108, null]}, "seebeck_coefficient_with_scattering_by_density_of_states_microvolt_per_K": {"300 K": [-273, -104, -21, null], "600 K": [-359, -174, -43, null], "900 K": [-313, -216, -67, null]}, "conductivity_over_relaxation_time_1e18_per_ohm_m_s": {"300 K": [0.1, 1.0, 9.0, null], "600 K": [0.1, 0.98, 8.9, null], "900 K": [0.32, 1.0, 8.7, null]}, "undoped_seebeck_coefficient_microvolt_per_K": {"600 K": -438, "900 K": -302}, "undoped_seebeck_coefficient_with_scattering_by_density_of_states_microvolt_per_K": {"600 K": -515, "900 K": -328}, "undoped_conductivity_over_relaxation_time_1e18_per_ohm_m_s": {"600 K": 0.018, "900 K": 0.28}, "undoped_carriers_of_each_sign_per_cm3": {"600 K": 1.6e+17, "900 K": 2.7e+18}, "fermi_level_above_the_conduction_band_bottom_eV": {"300 K": [-0.03, 0.05, 0.27, null], "600 K": [-0.12, 0.02, 0.26, null], "900 K": [-0.13, -0.03, 0.25, null]}, "conductivity_mass_in_electron_masses": {"300 K": [0.27, 0.28, 0.31, null], "600 K": [0.28, 0.29, 0.32, null], "900 K": [0.3, 0.3, 0.33, null]}, "seebeck_mass_in_electron_masses": {"300 K": [0.26, 0.26, 0.28, null], "600 K": [0.27, 0.27, 0.28, null], "900 K": [0.27, 0.27, 0.29, null]}, "highest_power_factor_over_relaxation_time_1e10_W_per_m_K2_s": {"300 K": 2.1, "600 K": 5.8, "900 K": 10}, "doping_at_that_power_factor_per_cm3": {"300 K": 1e+19, "600 K": 3e+19, "900 K": 7e+19}, "seebeck_coefficient_at_that_power_factor_microvolt_per_K": {"300 K": -135, "600 K": -134, "900 K": -134}, "gap_of_these_bands_eV": 0.67}, "ground_state": {"method": "r²SCAN", "program": "dft", "energy_above_hull_meV_per_atom": 0, "magnetic_order": "none"}, "notes_on_the_results": {"notes": ["The bands are r²SCAN's, corrected by a fit to HSE06's own levels at 34 k-points. Near the edges the fit misses a point that is left out of it by about 6 meV, on average.", "The bands have a gap of 0.67 eV, against a gap of 0.07 eV in r²SCAN with spin–orbit coupling. HSE06 was made self-consistent on a thin k-mesh, which can widen a narrow gap by about 0.05 eV.", "Within 0.3 eV of their bottom, the conduction bands have minima at Γ (one valley).", "The undoped crystal's own electrons and holes change the coefficient by 10 μV/K or more up to 10¹⁸ per cm³ at 900 K, and the second set's often at heavier doping and lower temperature too. Those values hang on the gap, and on giving electrons and holes the same relaxation time.", "The undoped values hang on the gap, and the coefficient above all on the assumption that electrons and holes have the same relaxation time. At 300 K the gap is too wide for the sums to give them.", "A null Seebeck coefficient at one doping is where the Fermi level would lie over 0.5 eV beyond the gap, which wasn't calculated.", "The remaining notes are on the crystal's structure and ground state.", "Learned potentials relaxed some other structures of this formula and put them higher, and DFT didn't calculate them, so one may still be lower.", "In r²SCAN, a gap as narrow as this crystal's is often half the real one, or less."]}, "run_times": {"this_property": ["r²SCAN+SOC single point with band energies, 4 runs (12 atoms, 5×5×5 k-mesh): from 5 s (bands at 20 k-points) to 15 s (bands at 84 k-points) on 16 vCPUs (AMD EPYC), summing to 35 s.", "Gaussian-process model of a hybrid's correction to the bands, 3 runs: 1 s each on 4 vCPUs (AMD EPYC), summing to 3 s.", "HSE06+SOC single point with band energies, 2 runs (12 atoms, 3×3×3 k-mesh, light settings): 53 s (bands at 12 k-points) and 65 s (bands at 18 k-points) on 16 vCPUs.", "BoltzTraP2, band interpolation and Boltzmann transport (12 atoms, 9 bands, 76 irreducible k-points): 5 s on 4 vCPUs (AMD EPYC).", "BoltzTraP2, band interpolation and search for valleys (12 atoms, 9 bands, 76 irreducible k-points): 3 s on 4 vCPUs (AMD EPYC).", "Together these used 42 vCPU-minutes."]}}